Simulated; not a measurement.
{"fragment": "SiBr", "formula": "SiBr", "face": "W(110)", "about": "Part of a network of reactions for the thermal atomic layer deposition of W on itself. The slab was cut from the crystal at rev-vdW-DF2's lattice (a = 3.172 Å), and is 6.7 Å thick, with its lowest 50% of atoms held. In rev-vdW-DF2's tests of this slab with Cl, CO and an adatom, a finer k-mesh than the energies' moved an energy of adsorption by up to 0.04 eV (2.1%), a wider cell (where the site was the same) by 0.010 eV (0.5%), and more held layers by 0.02 eV (0.8%), where the percentages are of those energies' mean size.", "method": "Plane-wave PAW DFT. rev-vdW-DF2 made the structures and vibrations, from starts that learned potentials proposed, and r²SCAN+rVV10, optB88-vdW and RPBE are single points on those structures. optB88-vdW is close kin to rev-vdW-DF2, so their agreement shows little, and RPBE has no dispersion, so it binds large fragments too weakly. A star marks what is adsorbed. Each fragment is alone in its cell on a clean face, where a film that grows is crowded and rough. Energies are electronic, with no zero-point energy unless they say so. The slab is W64, with its lowest 32 atoms held, in a cell of 1.14 nm² by 25 Å, with a dipole correction. Its k-mesh is 3×3 for structures and 3×3 for energies, which are extrapolated from a Gaussian smearing of 0.2 eV. Each energy had a search for lower electronic states. rev-vdW-DF2's also tested for a magnet, and the other methods have spin only where it found one. Free molecules and solids were relaxed in rev-vdW-DF2 too, in cells and meshes of their own, and each method has one cutoff for them and the slab. Atoms count as bonded within 1.22 times the sum of their covalent radii plus 0.1 Å, and hollows of different stacking aren't told apart. Wavenumbers are with the slab held still, so by the reduced mass the stretch of a bond to one of its atoms is too low, by up to about half where that atom is much the lighter.", "search": "The learned potential PET-MAD relaxed 40 starts, which were made by docking it at random sites. It then tried 16 changes to the lowest. Another learned potential relaxed 48 more starts. DFT relaxed 1 of the proposed structures.", "known_errors": ["Against 9 binding energies of H, O and small molecules on Ru, Rh and Ir, derived from measurements, the mean absolute error was 0.33 eV (29% of the mean size) in rev-vdW-DF2, 0.49 (43%) in r²SCAN+rVV10, 0.33 (29%) in optB88-vdW and 0.29 (25%) in RPBE. In rev-vdW-DF2, all of them were too strong. RPBE's error is mostly that of NH₃ and two alkanes, which it binds too weakly or not at all. In rev-vdW-DF2, 7 differences between them of over 0.2 eV (0.61 on average) were 25% off, and 100% had the right sign. So rev-vdW-DF2 missed our pass mark (0.2 eV and 25%, with differences under 50% off and 85% right in sign). Trends between faces are barely tested. No measured case had a halogen, a precursor or a large ligand, or was on Mo or a compound.", "A random 75 early fragments were searched again, about three times as hard and from another seed. In rev-vdW-DF2 that found a state over 0.1 eV lower (3% of a mean formation energy) in 6 of them, by at most 0.8 eV. The larger ones among them had had about 50 to 65 starts on PET-MAD, where later ones have 112."], "first_starts_that_became_something_else_on_PET-MAD": {"Br* + Si*": 31}, "formation_energy_eV": {"reaction": "SiH4(g) + HBr(g) → SiBr* + 2.5 H2(g)", "rev-vdW-DF2": -2.64, "r²SCAN+rVV10": -2.88, "optB88-vdW": -2.55, "RPBE": -2.23, "range": "0.65 eV, 25% of their mean size (0.33 eV without RPBE)", "signs": "agree"}, "in_rev-vdW-DF2": {"bonded": "Si to 4 W", "bonds_to_the_slab_Å": {"Si1–W(s)": [2.46, 2.46, 2.8, 2.8]}, "own_bonds_Å": {"Si1–Br2": 2.24}, "bader_charge_e": -0.34, "bader_charges_e": {"Si1": 0.29, "Br2": -0.63}, "work_function_eV": {"clean": 5.02, "with_it": 5.2}, "d_band_centre_of_the_bonded_atoms_when_clean_eV": 0.0, "largest_move_of_a_slab_atom_Å": 0.09, "wavenumbers_cm-1": "30 35 144 152 262 502", "structure_Å": "Si1 0.00 0.00 1.80; Br2 0.00 0.00 4.04; W(s) -0.97 -1.37 0.00; W(s) -1.80 1.27 0.08; W(s) 1.80 -1.28 0.08; W(s) 0.97 1.37 0.00"}, "run_times": ["a search for a fragment's poses with the learned potential PET-MAD (66 atoms): 97 s on 16 vCPUs (AMD EPYC).", "relaxations with a learned potential, and not DFT (66 atoms): 6 s on one shared H100.", "rev-vdW-DF2 relaxation of a slab, 2 runs (64 to 66 atoms): 78 to 188 s each on 16 vCPUs (Intel Xeon).", "rev-vdW-DF2 single point on a slab, with a search for lower electronic states, 3 runs (64 to 66 atoms): 122 to 576 s each on 16 vCPUs (AMD EPYC, Intel Xeon).", "r²SCAN+rVV10 single point on a slab, with a search for lower electronic states, 2 runs (64 to 66 atoms): 151 to 365 s each on 16 vCPUs (AMD EPYC, Intel Xeon).", "optB88-vdW single point on a slab, with a search for lower electronic states, 2 runs (64 to 66 atoms): 45 to 162 s each on 16 vCPUs (AMD EPYC, Intel Xeon).", "RPBE single point on a slab, with a search for lower electronic states, 2 runs (64 to 66 atoms): 29 to 39 s each on 16 vCPUs (AMD EPYC).", "rev-vdW-DF2 force constants of an adsorbate by finite differences in the DFT code (66 atoms): 319 s on 16 vCPUs (AMD EPYC)."]}